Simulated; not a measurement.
{"material": "Nb₃Sn on CdZnTe₂(001)", "family": "metallic compounds on III–V and II–VI semiconductors", "design": {"semiconductor": "CdZnTe2", "face": "(001)", "contact": "Nb3Sn"}, "name": "Nb₃Sn on CdZnTe₂(001)", "semiconductor": "CdZnTe2", "semiconductor_face": "(001)", "contact": "Nb3Sn", "contact_structure": "relaxed from COD 1523423", "contact_space_group": "Pm-3n", "spin": "none, so any magnetic order is left out", "terminating_element": null, "segregated_element": null, "method": "Periodic cells of alternating semiconductor and contact, each with two interfaces and its own orientation of the contact, which takes the strain. The learned potential PET-MAD chose each cell's endings and arrangement. Our DFT code then relaxed all but the semiconductor's middle in r²SCAN (PAW, 480 eV). A barrier joins r²SCAN's Fermi level to the bulk's HSE06 band edges through the electrostatic potential in that middle, with spin–orbit coupling in the valence edge. It and the interface energy are means of the cell's two interfaces. The interface energy is against the bulk semiconductor and the strained contact, whose strain energy is the learned potential's, at the chemical potentials given, which are in the middle of any range that is left free, and against the pure element for any added atoms. That with no reservoir has each cell at the potentials that favour it least, of those that the two crystals allow with the difference between the two mixed elements held as given. A relaxation has settled once its forces are under 0.12 eV/Å and the next step promises under 0.03 eV, or once they are under 0.35 eV/Å and two steps have gained under 0.03 eV.", "check_against_measurements": {"summary": "This method failed its comparison with measurements on such contacts. Against 47 published barriers of cleanly laid contacts on III–V crystals, nearly all pure metals and two on an antimony-covered face, it was 0.30 eV off (root mean square), and 0.19 eV too low on average. The difference between two contacts on one crystal was 0.22 eV off, which is worse than the 0.17 eV of predicting none, though the difference between two semiconductors under one metal did beat that. These compounds, the ordered alloys and interface energies are unchecked. So these values are this method's, and aren't known to be a real contact's.", "properties": {}}, "notes": ["with one cell, the barrier is that of the arrangement found, and another search could give a different one", "every interface is clean and at 0 K; the search lets the outer 3 to 4 Å of each crystal mix, which for a reactive metal can take up most or all of the contact, as that may be only 11 Å thick", "the search is short and can miss the lowest arrangement, and the barriers have no image lowering or band bending", "the k-mesh is shifted to leave out the zone's centre, so states at a band's very edge aren't sampled; a negative barrier means that the Fermi level lies in the band, and its size is rough", "VASP supplied the band edges' small steps from the k-mesh to the true extrema, and the spin–orbit shift", "the two mixed elements' chemical potentials differ as the energies of formation of CdTe and ZnTe do, or as nearly as the contact allows", "CdZnTe₂ is an ordered crystal, which stands for the alloy with equal parts", "a parent compound's calculated gap is 0.2 to 0.4 eV too narrow, so this crystal's is probably narrower than the real alloy's", "the comparison with measurements above has no II–VI crystal; in a separate one, electron barriers on ZnS, ZnTe and CdTe were nearly 0.4 eV too low"], "caution": "Some of these results are doubtful; see the notes after them.", "electron_barrier_eV": 0.66, "hole_barrier_eV": 0.82, "hse06_band_gap_eV": 1.48, "interface_energy_J_per_m2": 0.76, "interface_energy_with_no_reservoir_J_per_m2": 1.17, "values_are": "means over the cells", "cells_without_a_result": 0, "barrier_standard_error_eV": 0.21, "barrier_standard_error_is": "from the difference between a cell's two interfaces", "chemical_potentials_against_the_elements_eV": {"Cd": -0.56, "Zn": -0.56, "Te": -0.56, "Nb": -0.17, "Sn": -0.51}, "cells": [{"contact_face": "(110)", "contact_strains_percent": [3.2, -2.7], "area_angstrom2": 119.8, "formula": "Cd24Nb70Sn18Te54Zn24", "electron_barrier_eV": 0.66, "hole_barrier_eV": 0.82, "interface_energy_J_per_m2": 0.76, "rough_electron_barriers_at_the_semiconductors_upper_and_lower_faces_from_the_field_in_its_middle_eV": [0.87, 0.45], "k_mesh": [4, 2, 1], "largest_force_eV_per_angstrom": 0.065, "relaxation_settled": true, "thickest_mixed_layer_angstrom": 0.1, "contact_atoms": 88, "contact_atoms_over_3.6_angstrom_from_the_semiconductors": 52, "structure_from_the_learned_potential": {"lattice_angstrom": [[8.936, 0.0, 0.0], [0.0, 13.403, 0.0], [0.773, -5.436, 40.722]], "species": ["Sn", "Sn", "Sn", "Sn", "Sn", "Sn", "Nb", "Nb", "Nb", "Nb", "Nb", "Nb", "Nb", "Nb", "Nb", "Nb", "Nb", "Nb", "Nb", "Nb", "Nb", "Nb", "Nb", "Nb", "Te", "Te", "Te", "Te", "Te", "Te", "Cd", "Cd", "Cd", "Cd", "Cd", "Cd", "Te", "Te", "Te", "Te", "Te", "Te", "Zn", "Zn", "Zn", "Zn", "Zn", "Zn", "Te", "Te", "Te", "Te", "Te", "Te", "Cd", "Cd", "Cd", "Cd", "Cd", "Cd", "Te", "Te", "Te", "Te", "Te", "Te", "Zn", "Zn", "Zn", "Zn", "Zn", "Zn", "Te", "Te", "Te", "Te", "Te", "Te", "Cd", "Cd", "Cd", "Cd", "Cd", "Cd", "Te", "Te", "Te", "Te", "Te", "Te", "Zn", "Zn", "Zn", "Zn", "Zn", "Zn", "Te", "Te", "Te", "Te", "Te", "Te", "Cd", "Cd", "Cd", "Cd", "Cd", "Cd", "Te", "Te", "Te", "Te", "Te", "Te", "Zn", "Zn", "Zn", "Zn", "Te", "Te", "Te", "Te", "Zn", "Te", "Te", "Nb", "Nb", "Nb", "Zn", "Nb", "Nb", "Nb", "Nb", "Nb", "Nb", "Nb", "Nb", "Nb", "Nb", "Nb", "Nb", "Nb", "Sn", "Sn", "Sn", "Sn", "Sn", "Sn", "Nb", "Nb", "Nb", "Nb", "Nb", "Nb", "Nb", "Nb", "Nb", "Nb", "Nb", "Nb", "Nb", "Nb", "Nb", "Nb", "Nb", "Nb", "Sn", "Sn", "Sn", "Sn", "Sn", "Sn", "Nb", "Nb", "Nb", "Nb", "Nb", "Nb", "Nb", "Nb", "Nb", "Nb", "Nb", "Nb", "Nb", "Nb", "Nb", "Nb", "Nb", "Nb"], "cartesian_positions_angstrom": [[6.731, 6.706, -16.68], [2.239, 6.692, -16.677], [0.761, 2.217, -16.582], [8.21, 11.177, -16.584], [3.709, 11.166, -16.578], [5.259, 2.225, -16.575], [0.065, 5.029, -15.68], [8.903, 8.371, -15.682], [2.975, 3.896, -15.653], [5.995, 9.505, -15.65], [5.899, 12.82, -15.572], [3.07, 0.575, -15.57], [6.027, 4.492, -14.852], [2.942, 8.906, -14.848], [4.484, 6.699, -14.858], [0.018, 13.4, -14.768], [7.471, 2.256, -14.624], [1.498, 11.142, -14.617], [7.331, 7.137, -13.818], [1.632, 6.264, -13.817], [1.481, 2.763, -13.779], [7.486, 10.651, -13.778], [4.38, 11.615, -13.716], [4.585, 1.797, -13.716], [5.158, 8.841, -12.992], [3.811, 4.564, -12.99], [0.653, 8.824, -12.928], [8.306, 4.573, -12.929], [6.756, 13.319, -12.891], [2.207, 0.095, -12.888], [6.566, 2.496, -11.297], [2.38, 10.902, -11.316], [6.81, 6.836, -10.973], [2.15, 6.556, -10.97], [6.772, 10.86, -10.925], [2.161, 2.556, -10.922], [8.756, 2.234, -9.367], [0.176, 11.163, -9.376], [4.473, 2.259, -9.338], [4.456, 11.147, -9.342], [4.475, 6.704, -9.318], [0.008, 6.7, -9.121], [0.002, -0.004, -7.87], [8.92, 4.407, -7.802], [8.953, 8.992, -7.804], [4.468, 13.405, -7.839], [4.473, 4.487, -7.823], [4.465, 8.919, -7.824], [6.702, 0.0, -6.376], [6.702, 4.468, -6.376], [6.702, 8.936, -6.376], [2.234, 13.403, -6.376], [2.234, 4.468, -6.376], [2.234, 8.936, -6.376], [6.702, 11.169, -4.653], [6.702, 2.234, -4.653], [6.702, 6.702, -4.653], [2.234, 11.169, -4.653], [2.234, 2.234, -4.653], [2.234, 6.702, -4.653], [0.0, 11.169, -2.929], [8.936, 2.234, -2.929], [0.0, 6.702, -2.929], [4.468, 11.169, -2.929], [4.468, 2.234, -2.929], [4.468, 6.702, -2.929], [0.0, 0.0, -1.464], [8.936, 4.468, -1.464], [8.936, 8.936, -1.464], [4.468, 13.403, -1.464], [4.468, 4.468, -1.464], [4.468, 8.936, -1.464], [6.702, 0.0, 0.0], [6.702, 4.468, 0.0], [6.702, 8.936, 0.0], [2.234, 13.403, 0.0], [2.234, 4.468, 0.0], [2.234, 8.936, 0.0], [6.702, 11.169, 1.724], [6.702, 2.234, 1.724], [6.702, 6.702, 1.724], [2.234, 11.169, 1.724], [2.234, 2.234, 1.724], [2.234, 6.702, 1.724], [0.0, 11.169, 3.447], [8.936, 2.234, 3.447], [0.0, 6.702, 3.447], [4.468, 11.169, 3.447], [4.468, 2.234, 3.447], [4.468, 6.702, 3.447], [0.0, 0.0, 4.912], [8.936, 4.468, 4.912], [8.936, 8.936, 4.912], [4.468, 13.403, 4.912], [4.468, 4.468, 4.912], [4.468, 8.936, 4.912], [6.702, 0.0, 6.376], [6.702, 4.468, 6.376], [6.702, 8.936, 6.376], [2.234, 13.403, 6.376], [2.234, 4.468, 6.376], [2.234, 8.936, 6.376], [6.732, 11.175, 8.17], [6.443, 2.241, 7.998], [6.869, 6.685, 8.12], [2.059, 11.213, 8.218], [2.29, 2.193, 8.026], [2.381, 6.671, 8.116], [4.368, 2.623, 9.766], [8.821, 2.267, 9.542], [4.637, 6.425, 9.883], [4.42, 11.341, 9.832], [0.183, 6.908, 9.908], [8.813, 11.378, 10.171], [4.484, 8.886, 10.134], [9.098, 4.516, 10.657], [8.008, 0.458, 11.268], [5.444, 0.98, 11.418], [2.361, 0.111, 12.268], [3.08, 8.092, 12.957], [1.604, 3.742, 12.908], [6.165, 3.745, 12.955], [-0.05, 12.254, 12.99], [7.46, 7.998, 13.072], [6.01, 11.57, 13.452], [6.86, 0.932, 13.718], [0.732, 6.335, 13.814], [3.928, 5.439, 13.867], [4.093, 1.212, 13.867], [0.918, 9.652, 13.947], [0.715, 1.22, 14.502], [2.168, 12.261, 14.806], [8.324, 3.561, 14.837], [6.794, 5.796, 14.872], [3.744, 10.25, 14.873], [5.246, 7.94, 14.922], [8.18, 11.821, 15.537], [5.211, 3.026, 15.601], [2.25, 7.424, 15.668], [2.391, 4.172, 15.624], [8.33, 8.513, 15.748], [5.3, 13.0, 15.734], [2.973, 1.262, 16.53], [7.505, 1.277, 16.546], [0.101, 5.741, 16.678], [6.028, 10.185, 16.71], [4.534, 5.752, 16.705], [1.509, 10.191, 16.736], [0.79, 2.95, 17.476], [3.733, 11.888, 17.534], [6.752, 7.42, 17.585], [0.755, 12.955, 17.493], [3.779, 8.51, 17.587], [6.767, 4.036, 17.503], [6.746, 12.47, 18.419], [0.791, 7.963, 18.503], [3.764, 3.481, 18.412], [8.229, 10.192, 18.572], [2.302, 5.729, 18.548], [5.242, 1.263, 18.463], [8.226, 1.787, 19.383], [2.284, 10.73, 19.476], [5.263, 6.267, 19.485], [2.263, 0.725, 19.391], [5.253, 9.664, 19.494], [8.226, 5.202, 19.458], [4.512, 12.441, 20.356], [7.493, 7.958, 20.422], [1.527, 3.487, 20.339], [0.044, 12.44, 20.358], [3.025, 7.968, 20.42], [6.002, 3.495, 20.346], [6.74, 0.741, 21.254], [0.779, 9.673, 21.328], [3.761, 5.189, 21.307], [6.75, 10.737, 21.314], [0.803, 6.255, 21.332], [3.773, 1.8, 21.262], [3.782, 10.206, 22.256], [6.734, 5.721, 22.25], [0.791, 1.267, 22.183], [5.257, 7.961, 22.348], [8.239, 3.521, 22.279], [2.271, 12.408, 22.287], [5.282, 12.958, 23.187], [8.254, 8.496, 23.248], [2.279, 4.044, 23.2], [8.235, 11.881, 23.209], [2.262, 7.429, 23.246], [5.232, 2.969, 23.18]]}, "structure_relaxed_in_r2scan": {"lattice_angstrom": [[8.936, 0.0, 0.0], [0.0, 13.403, 0.0], [0.77, -5.442, 40.695]], "species": ["Sn", "Sn", "Sn", "Sn", "Sn", "Sn", "Nb", "Nb", "Nb", "Nb", "Nb", "Nb", "Nb", "Nb", "Nb", "Nb", "Nb", "Nb", "Nb", "Nb", "Nb", "Nb", "Nb", "Nb", "Te", "Te", "Te", "Te", "Te", "Te", "Cd", "Cd", "Cd", "Cd", "Cd", "Cd", "Te", "Te", "Te", "Te", "Te", "Te", "Zn", "Zn", "Zn", "Zn", "Zn", "Zn", "Te", "Te", "Te", "Te", "Te", "Te", "Cd", "Cd", "Cd", "Cd", "Cd", "Cd", "Te", "Te", "Te", "Te", "Te", "Te", "Zn", "Zn", "Zn", "Zn", "Zn", "Zn", "Te", "Te", "Te", "Te", "Te", "Te", "Cd", "Cd", "Cd", "Cd", "Cd", "Cd", "Te", "Te", "Te", "Te", "Te", "Te", "Zn", "Zn", "Zn", "Zn", "Zn", "Zn", "Te", "Te", "Te", "Te", "Te", "Te", "Cd", "Cd", "Cd", "Cd", "Cd", "Cd", "Te", "Te", "Te", "Te", "Te", "Te", "Zn", "Zn", "Zn", "Zn", "Te", "Te", "Te", "Te", "Zn", "Te", "Te", "Nb", "Nb", "Nb", "Zn", "Nb", "Nb", "Nb", "Nb", "Nb", "Nb", "Nb", "Nb", "Nb", "Nb", "Nb", "Nb", "Nb", "Sn", "Sn", "Sn", "Sn", "Sn", "Sn", "Nb", "Nb", "Nb", "Nb", "Nb", "Nb", "Nb", "Nb", "Nb", "Nb", "Nb", "Nb", "Nb", "Nb", "Nb", "Nb", "Nb", "Nb", "Sn", "Sn", "Sn", "Sn", "Sn", "Sn", "Nb", "Nb", "Nb", "Nb", "Nb", "Nb", "Nb", "Nb", "Nb", "Nb", "Nb", "Nb", "Nb", "Nb", "Nb", "Nb", "Nb", "Nb"], "cartesian_positions_angstrom": [[6.731, 6.692, -16.653], [2.24, 6.71, -16.653], [0.78, 2.222, -16.596], [8.19, 11.18, -16.592], [3.741, 11.166, -16.584], [5.231, 2.235, -16.583], [0.093, 5.029, -15.654], [8.875, 8.376, -15.657], [2.949, 3.917, -15.631], [6.023, 9.486, -15.63], [5.893, 12.842, -15.59], [3.076, 0.564, -15.588], [6.004, 4.478, -14.823], [2.966, 8.926, -14.821], [4.483, 6.7, -14.827], [0.02, 13.402, -14.813], [7.475, 2.26, -14.69], [1.499, 11.139, -14.688], [7.354, 7.11, -13.821], [1.615, 6.286, -13.818], [1.489, 2.756, -13.801], [7.482, 10.648, -13.796], [4.406, 11.616, -13.736], [4.563, 1.785, -13.735], [5.222, 8.844, -12.943], [3.751, 4.555, -12.944], [0.639, 8.849, -12.912], [8.328, 4.548, -12.911], [6.762, 13.346, -12.918], [2.214, 0.063, -12.916], [6.493, 2.525, -11.398], [2.451, 10.875, -11.408], [6.753, 6.805, -10.987], [2.194, 6.587, -10.982], [6.822, 10.936, -10.936], [2.107, 2.481, -10.935], [8.7, 2.232, -9.381], [0.235, 11.17, -9.388], [4.449, 2.256, -9.35], [4.482, 11.149, -9.351], [4.474, 6.702, -9.289], [0.004, 6.701, -9.164], [0.0, -0.003, -7.88], [8.921, 4.404, -7.824], [8.95, 9.0, -7.826], [4.467, 13.406, -7.848], [4.472, 4.466, -7.823], [4.464, 8.938, -7.823], [6.702, 0.0, -6.376], [6.702, 4.468, -6.376], [6.702, 8.936, -6.376], [2.234, 13.403, -6.376], [2.234, 4.468, -6.376], [2.234, 8.936, -6.376], [6.702, 11.169, -4.653], [6.702, 2.234, -4.653], [6.702, 6.702, -4.653], [2.234, 11.169, -4.653], [2.234, 2.234, -4.653], [2.234, 6.702, -4.653], [0.0, 11.169, -2.929], [8.936, 2.234, -2.929], [0.0, 6.702, -2.929], [4.468, 11.169, -2.929], [4.468, 2.234, -2.929], [4.468, 6.702, -2.929], [0.0, 0.0, -1.464], [8.936, 4.468, -1.464], [8.936, 8.936, -1.464], [4.468, 13.403, -1.464], [4.468, 4.468, -1.464], [4.468, 8.936, -1.464], [6.702, 0.0, 0.0], [6.702, 4.468, 0.0], [6.702, 8.936, 0.0], [2.234, 13.403, 0.0], [2.234, 4.468, 0.0], [2.234, 8.936, 0.0], [6.702, 11.169, 1.724], [6.702, 2.234, 1.724], [6.702, 6.702, 1.724], [2.234, 11.169, 1.724], [2.234, 2.234, 1.724], [2.234, 6.702, 1.724], [0.0, 11.169, 3.447], [8.936, 2.234, 3.447], [0.0, 6.702, 3.447], [4.468, 11.169, 3.447], [4.468, 2.234, 3.447], [4.468, 6.702, 3.447], [0.0, 0.0, 4.912], [8.936, 4.468, 4.912], [8.936, 8.936, 4.912], [4.468, 13.403, 4.912], [4.468, 4.468, 4.912], [4.468, 8.936, 4.912], [6.702, 0.0, 6.376], [6.702, 4.468, 6.376], [6.702, 8.936, 6.376], [2.234, 13.403, 6.376], [2.234, 4.468, 6.376], [2.234, 8.936, 6.376], [6.733, 11.181, 8.186], [6.452, 2.243, 8.004], [6.884, 6.677, 8.125], [2.059, 11.213, 8.236], [2.302, 2.191, 8.046], [2.387, 6.675, 8.108], [4.393, 2.608, 9.767], [8.824, 2.253, 9.545], [4.638, 6.46, 9.867], [4.426, 11.38, 9.842], [0.194, 6.89, 9.907], [8.829, 11.335, 10.18], [4.541, 8.925, 10.09], [9.15, 4.498, 10.674], [8.029, 0.522, 11.328], [5.37, 0.94, 11.496], [2.326, 0.191, 12.262], [3.016, 8.055, 12.974], [1.586, 3.754, 12.941], [6.107, 3.724, 13.022], [-0.038, 12.213, 12.952], [7.463, 8.034, 13.066], [6.023, 11.581, 13.484], [6.846, 0.921, 13.756], [0.614, 6.287, 13.79], [3.923, 5.446, 13.861], [4.061, 1.15, 13.891], [0.924, 9.694, 13.908], [0.685, 1.192, 14.522], [2.206, 12.293, 14.803], [8.309, 3.555, 14.857], [6.777, 5.813, 14.89], [3.718, 10.232, 14.85], [5.231, 7.943, 14.876], [8.194, 11.843, 15.52], [5.144, 3.018, 15.641], [2.225, 7.438, 15.678], [2.36, 4.16, 15.65], [8.352, 8.482, 15.746], [5.287, 13.0, 15.766], [2.962, 1.243, 16.583], [7.479, 1.314, 16.578], [0.094, 5.744, 16.685], [6.04, 10.17, 16.711], [4.498, 5.775, 16.694], [1.501, 10.213, 16.717], [0.787, 2.956, 17.49], [3.746, 11.885, 17.547], [6.734, 7.43, 17.573], [0.725, 12.967, 17.48], [3.766, 8.521, 17.576], [6.742, 4.06, 17.507], [6.734, 12.467, 18.388], [0.79, 7.977, 18.466], [3.773, 3.487, 18.394], [8.237, 10.211, 18.588], [2.288, 5.725, 18.565], [5.234, 1.275, 18.511], [8.241, 1.79, 19.404], [2.282, 10.727, 19.484], [5.281, 6.268, 19.489], [2.25, 0.725, 19.403], [5.235, 9.664, 19.482], [8.231, 5.201, 19.466], [4.515, 12.446, 20.36], [7.492, 7.973, 20.395], [1.534, 3.496, 20.346], [0.032, 12.448, 20.356], [3.018, 7.962, 20.401], [6.0, 3.497, 20.348], [6.723, 0.758, 21.252], [0.765, 9.69, 21.294], [3.753, 5.196, 21.279], [6.756, 10.738, 21.287], [0.796, 6.264, 21.299], [3.772, 1.794, 21.249], [3.775, 10.21, 22.185], [6.734, 5.725, 22.186], [0.787, 1.272, 22.138], [5.259, 7.962, 22.324], [8.236, 3.508, 22.296], [2.272, 12.426, 22.294], [5.276, 12.956, 23.183], [8.253, 8.503, 23.218], [2.291, 4.042, 23.208], [8.22, 11.879, 23.21], [2.254, 7.406, 23.218], [5.235, 2.964, 23.177]]}}], "notes_on_the_results": {"notes": ["in cell 1 the two interfaces together are rich in the semiconductor's anions, as the search could choose among a face's endings and add atoms; a real contact with fewer to draw on could have another barrier", "the search could add or remove atoms at the chemical potentials given, as if from a reservoir, and the interface energy includes what that gained; had the two crystals been their only source, with pure elements left over or the alloy's proportions shifted, the same cells would give 1.17 J/m², or less if those elements reacted in turn", "along (001) this ordered alloy is a stack of pure planes, and the search tried only three of each face's four endings, so which parent compound's layer meets the contact, and a surplus of up to a plane, may come from that limit or from only a slight preference"]}, "run_times": ["structure search with the learned potential PET-MAD, 2 runs (167 to 190 atoms): 761 to 1,379 s each on 16 vCPUs (AMD EPYC, Intel Xeon).", "r²SCAN relaxation in our DFT code (190 atoms): 288 s on 60 vCPUs (Intel Xeon).", "r²SCAN single point in our DFT code (190 atoms): 785 s on 60 vCPUs (Intel Xeon)."]}